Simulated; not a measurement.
{"property": "binding of a point defect to a dislocation", "host": "AlAs", "host_structure": "zinc-blende", "dislocation": "30° Shockley partial", "burgers_vector": "1/6⟨112⟩, 2.32 Å long", "line": "⟨110⟩", "glide_plane": "{111}", "core": "Al core", "form": "glide set, with its core atoms paired along the line", "defect": "interstitial Li", "series": ["Interstitials at the 30° Shockley partial (Al core) in AlAs, by defect", "Interstitial Li at the dislocations of AlAs, by dislocation"], "definition": "The defect's energy in the perfect crystal less that at its best place found at the core, each over the same cell without it, so that a positive value means attraction. The defect is defined by the atoms added and removed, and may take any shape. The main value has the Fermi level at the middle of each method's own gap, and on each side the charge that HSE06 makes stable there, among those found. The cores' own bands keep their filling.", "cell": "A periodic cell of 576 atoms, 16.1 Å long along the line, has two straight dislocations of opposite sign, joined by a ribbon of intrinsic stacking fault. Each lies 19 Å from the nearest other, and the cell was strained to cancel its mean stress, except along the line. The two cores are chemically unlike, and can carry opposite charges, which shifts each one's electrostatic potential. One dislocation takes the defect.", "method": "Plane-wave PAW DFT in our DFT code, at 0 K, with no vibrations or spin–orbit coupling. Every run has a cutoff of 330 eV (the middle of its fade, and below the program's default for many elements), with our DFT code's larger frozen core for As, and Gaussian smearing of 0.01 eV. r²SCAN relaxed the structures, at its own lattice. The values in HSE06 and a dielectric-dependent r²SCAN hybrid (12.1% exact exchange, which is 1/ε∞ in r²SCAN) are single points on those. Each supercell's energy follows our DFT code's search for lower electronic states, magnetic ones included. The reference is a perfect supercell of 576 atoms with the same length along the line. Forces are under 0.02 eV/Å, at the k-point (¼, ¼, ¼). Charged cells have Kumagai and Oba's correction, with r²SCAN's static permittivity (a mean of 10.3), and the two cells are aligned by the potential at the atoms farthest from the cores. A charge counts only where our own test finds its carriers bound to the defect, and not spread through the cell or along a core. A carrier that only a hybrid's own relaxation would trap is missed.", "search": "At the core the learned potential PET-MAD made 96 relaxations, from unlike hollows and other places and from random leaps. At each charge of the main search another learned potential relaxed 76 starts. In 176 more in all, the interstitial had changed places with a near atom. DFT relaxed 24 structures: the lowest of those, and at other charges its own lowest and some with a bond opened. The perfect crystal was searched likewise, with 6 in DFT.", "known_errors": "This kind of calculation missed its small check against measurements. In Si, r²SCAN binds neutral O 44% and neutral B 90% more strongly than measured, and neutral Au 53% more weakly, though measurements average over sites. A weaker check of sites, mostly against images of nitride alloys, passed with 9 of 10: in eight cases in GaN, AlN and diamond (four from one experiment) r²SCAN puts the solute on the observed side of the core, as its size alone would, and in GaN it picks the dislocation that gathers more Al, but not the one that gathers more Mg. Binding energies in other hosts, and the charge levels, are unchecked. In 15 repeats, a cell with 1.8 times the atoms changed r²SCAN's binding by 0.025 eV (3%) on average, and by up to 0.08 eV (20%) for a charged dopant in GaAs. In 5, a longer line changed it by 0.016 eV (1%) on average. In 29 random cases, two searches from different seeds, one twice as wide and neither with exchanges of atoms, gave main values within 0.05 eV in 25. For a vacancy and an interstitial in SiC they differed by 0.6 and 0.7 eV (19 and 66%). In 6 cases the energy at some charge differed by over 0.1 eV, so the other charges and the levels are less sure. On 67 bindings in 14 semiconductors, r²SCAN in VASP differed by 0.024 eV (2%) on average, and at most by 0.18 eV (43%), for Cu in InP. That leaves out five in which VASP ended in another spin state, and those in which it gave no value. In 58 tests of r²SCAN, PBEsol and RPBE on small cells, these settings gave forces within 0.5% of those at 600 eV with the default cores.", "doubts": ["A charged defect's binding here includes the electrostatic potential of a charged line, which depends on the distance to the other core, and in a real crystal on its screening."], "charge": {"at_the_core": 1, "in_the_perfect_crystal": 1}, "binding_energy_eV": {"r²SCAN": 0.66, "HSE06": 0.65, "dielectric-dependent r²SCAN hybrid": 0.66}, "agreement": "All find attraction. They span 0.01 eV, or 2% of their mean size.", "by_charge": {"+3": {"r²SCAN at the core": "4 As + 4 Al at 2.56–3.17 Å, 0.0 μB, but not stable while the clean core is neutral, so the core itself may hold these carriers", "r²SCAN in the perfect crystal": "leaves holes in a band"}, "+2": {"r²SCAN at the core": "4 As + 4 Al at 2.64–3.19 Å, 1.0 μB, but not stable while the clean core is neutral, so the core itself may hold these carriers", "r²SCAN in the perfect crystal": "not calculated"}, "+1": {"r²SCAN at the core": "6 As + 5 Al at 2.79–3.48 Å, 0.0 μB", "r²SCAN in the perfect crystal": "4 As + 6 Al at 2.48–2.91 Å, 0.0 μB", "binding_eV": {"r²SCAN": 0.66, "HSE06": 0.65}}, "0": {"r²SCAN at the core": "changes the other dislocation's bonds, probably by passing carriers to it", "r²SCAN in the perfect crystal": "leaves electrons in a band"}, "−1": {"r²SCAN at the core": "changes the other dislocation's bonds, probably by passing carriers to it", "r²SCAN in the perfect crystal": "leaves electrons in a band"}}, "charge_levels": {"about": "Transitions between the charges that count, in eV above the perfect crystal's valence edge, so with no shallow, hydrogen-like ones. HSE06 has only the charges that r²SCAN makes stable, or nearly so, in or near its gap, at the core or in the crystal. The core's are given only within the window in which the clean core stays neutral, as judged by the clean array's bands and by opening a bond to trap two carriers.", "r²SCAN": {"crystal's_gap": 1.81, "in_the_perfect_crystal": "none found", "window": [0.69, 1.4], "at_the_core": "none found", "binding_eV_with_the_Fermi_level_at_the_window's_ends": [0.66, 0.66]}, "HSE06": {"crystal's_gap": 2.09, "in_the_perfect_crystal": "none found", "window": [0.86, 1.83], "at_the_core": "none found", "binding_eV_with_the_Fermi_level_at_the_window's_ends": [0.65, 0.65]}}, "by_place": {"about": "r²SCAN's binding at each unlike place that it relaxed, with the charge +1 there and in the perfect crystal.", "columns": ["x from the core's middle (Å)", "y", "the clean site's volume (% over the crystal's)", "nearest atoms", "binding (eV)"], "rows": [[0.1, 0.8, 3.0, "6 As + 5 Al at 2.79–3.48 Å", 0.66], [-0.2, -0.8, 4.3, "4 As + 4 Al at 2.61–3.20 Å", 0.59], [-4.2, -1.3, 1.6, "4 As + 6 Al at 2.48–3.01 Å", 0.18]]}, "structures_in_r²SCAN": {"about": "Of the main states. Atoms are given in Å from the guest, with z along the line, and at the core y normal to {111}. The crystal's nearest neighbours are 2.46 Å apart. An interstitial's clean site is the six nearest atoms of the clean cell. A Löwdin charge depends on its basis, and suits only a comparison of the two places.", "clean_core": {"period_ang": 8.03, "in_8.03_ang_of_line": {"rings_of_3_4_5_or_7_atoms": {"5": 3}, "atoms_without_their_four_usual_neighbours": {"Al bonded to 1 Al and 3 As": 2}}, "shortest_and_longest_bonds_ang": {"Al–As": [2.41, 2.56], "Al–Al": [2.59, 2.59]}, "least_and_greatest_bond_angle_deg": [87, 128]}, "at_the_core": {"ang_from_the_core's_middle": 0.8, "side": "the extra half-plane's (compressed)", "clean_site's_Voronoi_volume_percent_over_the_crystal's": 3.0, "electron's_potential_energy_at_the_clean_site_over_the_far_atoms'_eV": 0.52, "nearest_atoms": "6 As + 5 Al at 2.79–3.48 Å", "host_atoms_that_moved_over_0.3_bonds": 0, "Lowdin_charge_e": 0.77, "moment_added_to_the_cell_muB": 0.0, "charge_correction_eV": 0.07, "atoms": ["Li 0.00 0.00 0.00", "As 1.89 -1.27 1.61", "As -1.98 -1.25 -1.62", "As -0.01 2.08 -1.94", "Al 0.00 -0.23 -2.85", "Al -0.09 -0.24 2.85", "As -0.05 2.09 2.03", "Al -1.21 2.91 0.05", "Al 3.23 -0.47 -0.33", "Al -3.31 -0.46 0.31", "As 2.12 -1.34 -2.35", "As -2.20 -1.33 2.34", "As 3.38 1.99 -0.14", "As -3.45 1.99 0.22", "Al 2.26 2.86 1.89", "Al 2.29 2.86 -2.14", "Al 1.75 -3.74 1.23", "Al -1.83 -3.71 -1.28"]}, "in_the_perfect_crystal": {"nearest_atoms": "4 As + 6 Al at 2.48–2.91 Å", "host_atoms_that_moved_over_0.3_bonds": 0, "Lowdin_charge_e": 0.75, "moment_added_to_the_cell_muB": 0.0, "charge_correction_eV": 0.07, "atoms": ["Li 0.00 0.00 0.00", "As 0.00 -2.48 0.00", "As -1.17 0.83 -2.03", "As 2.34 0.83 0.00", "As -1.17 0.83 2.03", "Al 2.37 -1.68 0.00", "Al -1.19 -1.68 -2.05", "Al 1.19 1.68 -2.05", "Al -1.19 -1.68 2.06", "Al 1.19 1.68 2.06", "Al -2.38 1.68 0.00"]}}, "run_times": ["r²SCAN relaxation of the host alone in the dipole's cell, with a search for lower electronic states, in our DFT code (576 atoms): 28 s on one H100.", "a search of a defect's sites and shapes, with the learned potential PET-MAD, 2 runs (576 atoms): 312 to 499 s each on 16 vCPUs (AMD EPYC 9755).", "r²SCAN relaxation of the defect in the dipole's cell, with a search for lower electronic states, in our DFT code, 24 runs (577 atoms): 29 to 174 s each on one H100.", "relaxations with a learned potential, and not DFT, 13 runs (577 atoms): 5 to 23 s each on one shared H100.", "r²SCAN relaxation of the host after the guest has left, in the dipole's cell, with a search for lower electronic states, in our DFT code (576 atoms): 51 s on one H100.", "HSE06 single point of the defect in the dipole's cell, with a search for lower electronic states, in our DFT code, 3 runs (577 atoms): 48 to 58 s each on one H100.", "HSE06 single point of the host alone in the dipole's cell, with a search for lower electronic states, in our DFT code (576 atoms): 48 s on one H100.", "r²SCAN relaxation of carriers that the clean core traps, in the dipole's cell, with a search for lower electronic states, in our DFT code, 2 runs (576 atoms): 27 to 141 s each on one H100.", "HSE06 single point of carriers that the clean core traps, in the dipole's cell, with a search for lower electronic states, in our DFT code (576 atoms): 49 s on one H100.", "dielectric-dependent r²SCAN hybrid single point of the defect in the dipole's cell, with a search for lower electronic states, in our DFT code (577 atoms): 78 s on one H100.", "dielectric-dependent r²SCAN hybrid single point of the host alone in the dipole's cell, with a search for lower electronic states, in our DFT code (576 atoms): 67 s on one H100.", "r²SCAN relaxation of the host alone in the perfect supercell, with a search for lower electronic states, in our DFT code (576 atoms): 24 s on one H100.", "r²SCAN relaxation of the defect in the perfect supercell, with a search for lower electronic states, in our DFT code, 6 runs (577 atoms): 27 to 68 s each on one H100.", "HSE06 single point of the defect in the perfect supercell, with a search for lower electronic states, in our DFT code (577 atoms): 50 s on one H100.", "HSE06 single point of the host alone in the perfect supercell, with a search for lower electronic states, in our DFT code (576 atoms): 50 s on one H100.", "dielectric-dependent r²SCAN hybrid single point of the defect in the perfect supercell, with a search for lower electronic states, in our DFT code (577 atoms): 70 s on one H100.", "dielectric-dependent r²SCAN hybrid single point of the host alone in the perfect supercell, with a search for lower electronic states, in our DFT code (576 atoms): 72 s on one H100."]}